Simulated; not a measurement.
{"series": "A molecule breaks one of a surface atom's bonds (the etchant: HF; the surface: α-cristobalite SiO₂(101) with 4.9 single silanols per nm²; the site: 1; the bond: to *O (a back bond); the atom's end groups: F₂(CH₃); the atom's bonds to the solid: 1; the added atom: Si through O)", "what_changes": "the proton's relay", "about": "These values are gathered from the members' own records, and the series may have further members that aren't given here. A pair of members is compared in the methods that have both. The methods disagree on it if two put it in opposite orders, each by more than any stated margin, and it's otherwise too close to tell if one is within that margin. Signs are counted likewise. A percentage is null where the mean size is within the margin. Agreement between methods doesn't show that they're right.", "quantities": [{"quantity": "the barrier from the lowest earlier minimum on the surface to the saddle, in eV", "methods_and_checks": ["Plane-wave PAW DFT on slabs in VASP 6.6.1, with no zero-point terms. A learned potential proposed the structures, r²SCAN+rVV10 converged them, and any other method is a single point on those. Where 17 saddles from the same search were set against experiments, mostly for small molecules on silicon and metals, r²SCAN+rVV10's energy from the gas was off by 0.38 eV on average (70% of their mean size), and too low in 16. Against seven measured activation energies of eliminations from silanes, halodisilanes and germanes in the gas, r²SCAN+rVV10 with zero-point terms was off by 0.18 eV on average (8%), and missed our mark on the changes between like reactions (0.28 eV off, or about 100% of their mean size). On those molecules ωB97M-V (7%) and CCSD(T) (5%) met our marks. The highest step of one atom's removal didn't predict the measured activation energies of eight whole etches of Si and SiO₂, and missed our mark. Three of those, all by halogens or their atoms, had a stage for which no path to a stable product was found, and the other five were off by 0.8 eV on average (about 80%). These checks, and any counts of repeated searches, are from calculations in our DFT code, another code. The quickest 26 of 28 steps that were searched afresh in both codes had the same sort of outcome, though in one a search found only a part of the path. Their r²SCAN+rVV10 barriers and other energies differed by a mean 0.018 eV (under 2%), and by at most 0.05 eV but for two reaction energies (0.13 and 0.28 eV), whose searches probably found different products. The other 2 weren't compared. RPBE has no dispersion term, so can put a state that dispersion binds, as it does a large adsorbed molecule, far too high. The methods' agreement is therefore also counted without it. A value “on a cluster” is a hybrid's on the slab, corrected to the named method on a cluster that is cut from it, and so isn't independent of that hybrid's."], "members": [{"member": "H₂O", "r²SCAN+rVV10": 0.87, "CCSD(T) on a cluster": 1.01, "HSE06-D3(BJ)": 1.03, "rev-vdW-DF2": 0.95, "RPBE": 1.22, "ωB97M-V on a cluster": 0.93}, {"member": "NH₃", "note": "Only a later part of the step has a saddle. In its adsorbed complex a proton is shared or has passed to a base."}, {"member": "none", "r²SCAN+rVV10": 1.28, "CCSD(T) on a cluster": 1.48, "HSE06-D3(BJ)": 1.35, "rev-vdW-DF2": 1.22, "RPBE": 1.24, "ωB97M-V on a cluster": 1.36}], "agreement": {"margin": 0.03, "all methods but CCSD(T) on a cluster and RPBE and ωB97M-V on a cluster": {"on_each_member's_sign": {"agree": 2, "disagree": 0}, "on_each_pair's_order": {"agree": 1, "disagree": 0}}, "all methods": {"on_each_member's_sign": {"agree": 2, "disagree": 0}, "on_each_pair's_order": {"agree": 0, "disagree": 0, "too_close_to_tell": 1}}, "HSE06-D3(BJ) against r²SCAN+rVV10": {"on_each_member's_sign": {"agree": 2, "disagree": 0}, "on_each_pair's_order": {"agree": 1, "disagree": 0}, "mean_difference": 0.115, "mean_absolute_difference_as_percent_of_the_mean_size": 10.7, "mean_absolute_difference_in_changes_between_members_as_percent_of_their_mean_size": 22.0}, "rev-vdW-DF2 against r²SCAN+rVV10": {"on_each_member's_sign": {"agree": 2, "disagree": 0}, "on_each_pair's_order": {"agree": 1, "disagree": 0}, "mean_difference": 0.01, "mean_absolute_difference_as_percent_of_the_mean_size": 6.5, "mean_absolute_difference_in_changes_between_members_as_percent_of_their_mean_size": 34.1}, "CCSD(T) on a cluster against r²SCAN+rVV10": {"on_each_member's_sign": {"agree": 2, "disagree": 0}, "on_each_pair's_order": {"agree": 1, "disagree": 0}, "mean_difference": 0.17, "mean_absolute_difference_as_percent_of_the_mean_size": 15.8, "mean_absolute_difference_in_changes_between_members_as_percent_of_their_mean_size": 14.6}, "RPBE against r²SCAN+rVV10": {"on_each_member's_sign": {"agree": 2, "disagree": 0}, "on_each_pair's_order": {"agree": 0, "disagree": 0, "too_close_to_tell": 1}, "mean_difference": 0.155, "mean_absolute_difference_as_percent_of_the_mean_size": 18.1, "mean_absolute_difference_in_changes_between_members_as_percent_of_their_mean_size": 95.1}, "ωB97M-V on a cluster against r²SCAN+rVV10": {"on_each_member's_sign": {"agree": 2, "disagree": 0}, "on_each_pair's_order": {"agree": 1, "disagree": 0}, "mean_difference": 0.07, "mean_absolute_difference_as_percent_of_the_mean_size": 6.5, "mean_absolute_difference_in_changes_between_members_as_percent_of_their_mean_size": 4.9}}}, {"quantity": "the largest rise on the whole way from the reactants to the products, any desorption included, in eV", "methods_and_checks": ["Plane-wave PAW DFT on slabs in VASP 6.6.1, with no zero-point terms. A learned potential proposed the structures, r²SCAN+rVV10 converged them, and any other method is a single point on those. Where 17 saddles from the same search were set against experiments, mostly for small molecules on silicon and metals, r²SCAN+rVV10's energy from the gas was off by 0.38 eV on average (70% of their mean size), and too low in 16. Against seven measured activation energies of eliminations from silanes, halodisilanes and germanes in the gas, r²SCAN+rVV10 with zero-point terms was off by 0.18 eV on average (8%), and missed our mark on the changes between like reactions (0.28 eV off, or about 100% of their mean size). On those molecules ωB97M-V (7%) and CCSD(T) (5%) met our marks. The highest step of one atom's removal didn't predict the measured activation energies of eight whole etches of Si and SiO₂, and missed our mark. Three of those, all by halogens or their atoms, had a stage for which no path to a stable product was found, and the other five were off by 0.8 eV on average (about 80%). These checks, and any counts of repeated searches, are from calculations in our DFT code, another code. The quickest 26 of 28 steps that were searched afresh in both codes had the same sort of outcome, though in one a search found only a part of the path. Their r²SCAN+rVV10 barriers and other energies differed by a mean 0.018 eV (under 2%), and by at most 0.05 eV but for two reaction energies (0.13 and 0.28 eV), whose searches probably found different products. The other 2 weren't compared. RPBE has no dispersion term, so can put a state that dispersion binds, as it does a large adsorbed molecule, far too high. The methods' agreement is therefore also counted without it. A value “on a cluster” is a hybrid's on the slab, corrected to the named method on a cluster that is cut from it, and so isn't independent of that hybrid's."], "members": [{"member": "H₂O", "note": "It includes the relay's own desorption.", "r²SCAN+rVV10": 1.4, "CCSD(T) on a cluster": 1.3, "HSE06-D3(BJ)": 1.44, "rev-vdW-DF2": 1.32, "RPBE": 1.22, "ωB97M-V on a cluster": 1.35}, {"member": "NH₃", "note": "Only a later part of the step has a saddle. In its adsorbed complex a proton is shared or has passed to a base."}, {"member": "none", "r²SCAN+rVV10": 1.28, "CCSD(T) on a cluster": 1.48, "HSE06-D3(BJ)": 1.35, "rev-vdW-DF2": 1.22, "RPBE": 1.24, "ωB97M-V on a cluster": 1.36}], "agreement": {"margin": 0.03, "all methods but CCSD(T) on a cluster and RPBE and ωB97M-V on a cluster": {"on_each_member's_sign": {"agree": 2, "disagree": 0}, "on_each_pair's_order": {"agree": 1, "disagree": 0}}, "all methods": {"on_each_member's_sign": {"agree": 2, "disagree": 0}, "on_each_pair's_order": {"agree": 0, "disagree": 1}}, "HSE06-D3(BJ) against r²SCAN+rVV10": {"on_each_member's_sign": {"agree": 2, "disagree": 0}, "on_each_pair's_order": {"agree": 1, "disagree": 0}, "mean_difference": 0.055, "mean_absolute_difference_as_percent_of_the_mean_size": 4.1, "mean_absolute_difference_in_changes_between_members_as_percent_of_their_mean_size": 25.0}, "rev-vdW-DF2 against r²SCAN+rVV10": {"on_each_member's_sign": {"agree": 2, "disagree": 0}, "on_each_pair's_order": {"agree": 1, "disagree": 0}, "mean_difference": -0.07, "mean_absolute_difference_as_percent_of_the_mean_size": 5.2, "mean_absolute_difference_in_changes_between_members_as_percent_of_their_mean_size": 16.7}, "CCSD(T) on a cluster against r²SCAN+rVV10": {"on_each_member's_sign": {"agree": 2, "disagree": 0}, "on_each_pair's_order": {"agree": 0, "disagree": 1}, "mean_difference": 0.05, "mean_absolute_difference_as_percent_of_the_mean_size": 11.2, "mean_absolute_difference_in_changes_between_members_as_percent_of_their_mean_size": 250.0}, "RPBE against r²SCAN+rVV10": {"on_each_member's_sign": {"agree": 2, "disagree": 0}, "on_each_pair's_order": {"agree": 0, "disagree": 0, "too_close_to_tell": 1}, "mean_difference": -0.11, "mean_absolute_difference_as_percent_of_the_mean_size": 8.2, "mean_absolute_difference_in_changes_between_members_as_percent_of_their_mean_size": 116.7}, "ωB97M-V on a cluster against r²SCAN+rVV10": {"on_each_member's_sign": {"agree": 2, "disagree": 0}, "on_each_pair's_order": {"agree": 0, "disagree": 0, "too_close_to_tell": 1}, "mean_difference": 0.015, "mean_absolute_difference_as_percent_of_the_mean_size": 4.9, "mean_absolute_difference_in_changes_between_members_as_percent_of_their_mean_size": 108.3}}}, {"quantity": "the saddle's energy from the gas, in eV", "methods_and_checks": ["Plane-wave PAW DFT on slabs in VASP 6.6.1, with no zero-point terms. A learned potential proposed the structures, r²SCAN+rVV10 converged them, and any other method is a single point on those. Where 17 saddles from the same search were set against experiments, mostly for small molecules on silicon and metals, r²SCAN+rVV10's energy from the gas was off by 0.38 eV on average (70% of their mean size), and too low in 16. Against seven measured activation energies of eliminations from silanes, halodisilanes and germanes in the gas, r²SCAN+rVV10 with zero-point terms was off by 0.18 eV on average (8%), and missed our mark on the changes between like reactions (0.28 eV off, or about 100% of their mean size). On those molecules ωB97M-V (7%) and CCSD(T) (5%) met our marks. The highest step of one atom's removal didn't predict the measured activation energies of eight whole etches of Si and SiO₂, and missed our mark. Three of those, all by halogens or their atoms, had a stage for which no path to a stable product was found, and the other five were off by 0.8 eV on average (about 80%). These checks, and any counts of repeated searches, are from calculations in our DFT code, another code. The quickest 26 of 28 steps that were searched afresh in both codes had the same sort of outcome, though in one a search found only a part of the path. Their r²SCAN+rVV10 barriers and other energies differed by a mean 0.018 eV (under 2%), and by at most 0.05 eV but for two reaction energies (0.13 and 0.28 eV), whose searches probably found different products. The other 2 weren't compared. RPBE has no dispersion term, so can put a state that dispersion binds, as it does a large adsorbed molecule, far too high. The methods' agreement is therefore also counted without it. A value “on a cluster” is a hybrid's on the slab, corrected to the named method on a cluster that is cut from it, and so isn't independent of that hybrid's."], "members": [{"member": "H₂O", "r²SCAN+rVV10": -0.58, "CCSD(T) on a cluster": -0.23, "HSE06-D3(BJ)": -0.34, "rev-vdW-DF2": -0.41, "RPBE": 0.37, "ωB97M-V on a cluster": -0.37}, {"member": "NH₃", "note": "Only a later part of the step has a saddle. In its adsorbed complex a proton is shared or has passed to a base."}, {"member": "none", "r²SCAN+rVV10": 0.57, "CCSD(T) on a cluster": 0.86, "HSE06-D3(BJ)": 0.73, "rev-vdW-DF2": 0.6, "RPBE": 1.02, "ωB97M-V on a cluster": 0.73}], "agreement": {"margin": 0.03, "all methods but CCSD(T) on a cluster and RPBE and ωB97M-V on a cluster": {"on_each_member's_sign": {"agree": 2, "disagree": 0}, "on_each_pair's_order": {"agree": 1, "disagree": 0}}, "all methods": {"on_each_member's_sign": {"agree": 1, "disagree": 1}, "on_each_pair's_order": {"agree": 1, "disagree": 0}}, "HSE06-D3(BJ) against r²SCAN+rVV10": {"on_each_member's_sign": {"agree": 2, "disagree": 0}, "on_each_pair's_order": {"agree": 1, "disagree": 0}, "mean_difference": 0.2, "mean_absolute_difference_as_percent_of_the_mean_size": 34.8, "mean_absolute_difference_in_changes_between_members_as_percent_of_their_mean_size": 7.0}, "rev-vdW-DF2 against r²SCAN+rVV10": {"on_each_member's_sign": {"agree": 2, "disagree": 0}, "on_each_pair's_order": {"agree": 1, "disagree": 0}, "mean_difference": 0.1, "mean_absolute_difference_as_percent_of_the_mean_size": 17.4, "mean_absolute_difference_in_changes_between_members_as_percent_of_their_mean_size": 12.2}, "CCSD(T) on a cluster against r²SCAN+rVV10": {"on_each_member's_sign": {"agree": 2, "disagree": 0}, "on_each_pair's_order": {"agree": 1, "disagree": 0}, "mean_difference": 0.32, "mean_absolute_difference_as_percent_of_the_mean_size": 55.7, "mean_absolute_difference_in_changes_between_members_as_percent_of_their_mean_size": 5.2}, "RPBE against r²SCAN+rVV10": {"on_each_member's_sign": {"agree": 1, "disagree": 1}, "on_each_pair's_order": {"agree": 1, "disagree": 0}, "mean_difference": 0.7, "mean_absolute_difference_as_percent_of_the_mean_size": 121.7, "mean_absolute_difference_in_changes_between_members_as_percent_of_their_mean_size": 43.5}, "ωB97M-V on a cluster against r²SCAN+rVV10": {"on_each_member's_sign": {"agree": 2, "disagree": 0}, "on_each_pair's_order": {"agree": 1, "disagree": 0}, "mean_difference": 0.185, "mean_absolute_difference_as_percent_of_the_mean_size": 32.2, "mean_absolute_difference_in_changes_between_members_as_percent_of_their_mean_size": 4.3}}}, {"quantity": "the adsorption energy, in eV", "methods_and_checks": ["Plane-wave PAW DFT on slabs in VASP 6.6.1, with no zero-point terms. A learned potential proposed the structures, r²SCAN+rVV10 converged them, and any other method is a single point on those. Where 17 saddles from the same search were set against experiments, mostly for small molecules on silicon and metals, r²SCAN+rVV10's energy from the gas was off by 0.38 eV on average (70% of their mean size), and too low in 16. Against seven measured activation energies of eliminations from silanes, halodisilanes and germanes in the gas, r²SCAN+rVV10 with zero-point terms was off by 0.18 eV on average (8%), and missed our mark on the changes between like reactions (0.28 eV off, or about 100% of their mean size). On those molecules ωB97M-V (7%) and CCSD(T) (5%) met our marks. The highest step of one atom's removal didn't predict the measured activation energies of eight whole etches of Si and SiO₂, and missed our mark. Three of those, all by halogens or their atoms, had a stage for which no path to a stable product was found, and the other five were off by 0.8 eV on average (about 80%). These checks, and any counts of repeated searches, are from calculations in our DFT code, another code. The quickest 26 of 28 steps that were searched afresh in both codes had the same sort of outcome, though in one a search found only a part of the path. Their r²SCAN+rVV10 barriers and other energies differed by a mean 0.018 eV (under 2%), and by at most 0.05 eV but for two reaction energies (0.13 and 0.28 eV), whose searches probably found different products. The other 2 weren't compared. RPBE has no dispersion term, so can put a state that dispersion binds, as it does a large adsorbed molecule, far too high. The methods' agreement is therefore also counted without it. A value “on a cluster” is a hybrid's on the slab, corrected to the named method on a cluster that is cut from it, and so isn't independent of that hybrid's."], "members": [{"member": "H₂O", "r²SCAN+rVV10": -1.44, "CCSD(T) on a cluster": -1.24, "HSE06-D3(BJ)": -1.37, "rev-vdW-DF2": -1.36, "RPBE": -0.85, "ωB97M-V on a cluster": -1.3}, {"member": "NH₃", "note": "Its own record lists a doubt. Its path starts with one bond already parted, for which no saddle was located. In its adsorbed complex a proton is shared or has passed to a base.", "r²SCAN+rVV10": -1.82, "CCSD(T) on a cluster": -1.51, "HSE06-D3(BJ)": -1.7, "rev-vdW-DF2": -1.72, "RPBE": -1.0, "ωB97M-V on a cluster": -1.61}, {"member": "none", "r²SCAN+rVV10": -0.71, "CCSD(T) on a cluster": -0.61, "HSE06-D3(BJ)": -0.62, "rev-vdW-DF2": -0.62, "RPBE": -0.22, "ωB97M-V on a cluster": -0.63}], "agreement": {"margin": 0.03, "all methods but CCSD(T) on a cluster and RPBE and ωB97M-V on a cluster": {"on_each_member's_sign": {"agree": 3, "disagree": 0}, "on_each_pair's_order": {"agree": 3, "disagree": 0}}, "all methods": {"on_each_member's_sign": {"agree": 3, "disagree": 0}, "on_each_pair's_order": {"agree": 3, "disagree": 0}}, "HSE06-D3(BJ) against r²SCAN+rVV10": {"on_each_member's_sign": {"agree": 3, "disagree": 0}, "on_each_pair's_order": {"agree": 3, "disagree": 0}, "mean_difference": 0.0933, "mean_absolute_difference_as_percent_of_the_mean_size": 7.1, "mean_absolute_difference_in_changes_between_members_as_percent_of_their_mean_size": 4.5}, "rev-vdW-DF2 against r²SCAN+rVV10": {"on_each_member's_sign": {"agree": 3, "disagree": 0}, "on_each_pair's_order": {"agree": 3, "disagree": 0}, "mean_difference": 0.09, "mean_absolute_difference_as_percent_of_the_mean_size": 6.8, "mean_absolute_difference_in_changes_between_members_as_percent_of_their_mean_size": 1.8}, "CCSD(T) on a cluster against r²SCAN+rVV10": {"on_each_member's_sign": {"agree": 3, "disagree": 0}, "on_each_pair's_order": {"agree": 3, "disagree": 0}, "mean_difference": 0.203, "mean_absolute_difference_as_percent_of_the_mean_size": 15.4, "mean_absolute_difference_in_changes_between_members_as_percent_of_their_mean_size": 18.9}, "RPBE against r²SCAN+rVV10": {"on_each_member's_sign": {"agree": 3, "disagree": 0}, "on_each_pair's_order": {"agree": 3, "disagree": 0}, "mean_difference": 0.633, "mean_absolute_difference_as_percent_of_the_mean_size": 47.9, "mean_absolute_difference_in_changes_between_members_as_percent_of_their_mean_size": 29.7}, "ωB97M-V on a cluster against r²SCAN+rVV10": {"on_each_member's_sign": {"agree": 3, "disagree": 0}, "on_each_pair's_order": {"agree": 3, "disagree": 0}, "mean_difference": 0.143, "mean_absolute_difference_as_percent_of_the_mean_size": 10.8, "mean_absolute_difference_in_changes_between_members_as_percent_of_their_mean_size": 11.7}}}, {"quantity": "the reaction energy, in eV", "methods_and_checks": ["Plane-wave PAW DFT on slabs in VASP 6.6.1, with no zero-point terms. A learned potential proposed the structures, r²SCAN+rVV10 converged them, and any other method is a single point on those. Where 17 saddles from the same search were set against experiments, mostly for small molecules on silicon and metals, r²SCAN+rVV10's energy from the gas was off by 0.38 eV on average (70% of their mean size), and too low in 16. Against seven measured activation energies of eliminations from silanes, halodisilanes and germanes in the gas, r²SCAN+rVV10 with zero-point terms was off by 0.18 eV on average (8%), and missed our mark on the changes between like reactions (0.28 eV off, or about 100% of their mean size). On those molecules ωB97M-V (7%) and CCSD(T) (5%) met our marks. The highest step of one atom's removal didn't predict the measured activation energies of eight whole etches of Si and SiO₂, and missed our mark. Three of those, all by halogens or their atoms, had a stage for which no path to a stable product was found, and the other five were off by 0.8 eV on average (about 80%). These checks, and any counts of repeated searches, are from calculations in our DFT code, another code. The quickest 26 of 28 steps that were searched afresh in both codes had the same sort of outcome, though in one a search found only a part of the path. Their r²SCAN+rVV10 barriers and other energies differed by a mean 0.018 eV (under 2%), and by at most 0.05 eV but for two reaction energies (0.13 and 0.28 eV), whose searches probably found different products. The other 2 weren't compared. RPBE has no dispersion term, so can put a state that dispersion binds, as it does a large adsorbed molecule, far too high. The methods' agreement is therefore also counted without it. A value “on a cluster” is a hybrid's on the slab, corrected to the named method on a cluster that is cut from it, and so isn't independent of that hybrid's. A relay comes back unchanged, so it can't change this energy. Any differences here only show which forms of the surface and the product each case's search found."], "members": [{"member": "H₂O", "r²SCAN+rVV10": -0.04, "CCSD(T) on a cluster": 0.06, "HSE06-D3(BJ)": 0.06, "rev-vdW-DF2": -0.04, "RPBE": -0.34, "ωB97M-V on a cluster": 0.04}, {"member": "NH₃", "note": "Its own record lists a doubt. In its adsorbed complex a proton is shared or has passed to a base. It's to the lowest product found. The path's own is +0.01 eV in r²SCAN+rVV10.", "r²SCAN+rVV10": -0.08, "HSE06-D3(BJ)": 0.03, "rev-vdW-DF2": -0.09, "RPBE": -0.34}, {"member": "none", "r²SCAN+rVV10": -0.08, "CCSD(T) on a cluster": 0.02, "HSE06-D3(BJ)": 0.03, "rev-vdW-DF2": -0.09, "RPBE": -0.35, "ωB97M-V on a cluster": 0.0}], "agreement": {"margin": 0.03, "all methods but CCSD(T) on a cluster and RPBE and ωB97M-V on a cluster": {"on_each_member's_sign": {"agree": 0, "disagree": 1, "too_close_to_tell": 2}, "on_each_pair's_order": {"agree": 0, "disagree": 0, "too_close_to_tell": 3}}, "all methods": {"on_each_member's_sign": {"agree": 0, "disagree": 1, "too_close_to_tell": 2}, "on_each_pair's_order": {"agree": 0, "disagree": 0, "too_close_to_tell": 3}}, "HSE06-D3(BJ) against r²SCAN+rVV10": {"on_each_member's_sign": {"agree": 0, "disagree": 1, "too_close_to_tell": 2}, "on_each_pair's_order": {"agree": 0, "disagree": 0, "too_close_to_tell": 3}, "mean_difference": 0.107, "mean_absolute_difference_as_percent_of_the_mean_size": 160.0, "mean_absolute_difference_in_changes_between_members_as_percent_of_their_mean_size": null}, "rev-vdW-DF2 against r²SCAN+rVV10": {"on_each_member's_sign": {"agree": 3, "disagree": 0}, "on_each_pair's_order": {"agree": 2, "disagree": 0, "too_close_to_tell": 1}, "mean_difference": -0.00667, "mean_absolute_difference_as_percent_of_the_mean_size": 10.0, "mean_absolute_difference_in_changes_between_members_as_percent_of_their_mean_size": null}, "RPBE against r²SCAN+rVV10": {"on_each_member's_sign": {"agree": 3, "disagree": 0}, "on_each_pair's_order": {"agree": 0, "disagree": 0, "too_close_to_tell": 3}, "mean_difference": -0.277, "mean_absolute_difference_as_percent_of_the_mean_size": 415.0, "mean_absolute_difference_in_changes_between_members_as_percent_of_their_mean_size": null}, "CCSD(T) on a cluster against r²SCAN+rVV10": {"on_each_member's_sign": {"agree": 0, "disagree": 1, "too_close_to_tell": 1}, "on_each_pair's_order": {"agree": 1, "disagree": 0}, "mean_difference": 0.1, "mean_absolute_difference_as_percent_of_the_mean_size": 166.7, "mean_absolute_difference_in_changes_between_members_as_percent_of_their_mean_size": 0.0}, "ωB97M-V on a cluster against r²SCAN+rVV10": {"on_each_member's_sign": {"agree": 0, "disagree": 1, "too_close_to_tell": 1}, "on_each_pair's_order": {"agree": 1, "disagree": 0}, "mean_difference": 0.08, "mean_absolute_difference_as_percent_of_the_mean_size": 133.3, "mean_absolute_difference_in_changes_between_members_as_percent_of_their_mean_size": 0.0}}}]}